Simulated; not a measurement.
{"formula": "LiGaTe2", "space_group": "I-42d", "property": "relaxed structure and ground state", "method": {"name": "r²SCAN", "program": "dft", "spin_orbit_shift_from": {"band gap": "r²SCAN+SOC", "formation energy": "r²SCAN+SOC"}, "in_general": "The crystal is relaxed with density functional theory in a plane-wave PAW code, using r²SCAN, a meta-GGA functional, with spin. DFT starts from a learned potential's guess (PET-MAD or PET-OMat) where that lies near the starting structure, and from the starting structure too where the guess goes far. A few collinear magnetic orders are tried wherever a moment survives, and the relaxation keeps the starting symmetry unless such an order lowers it. All this is at 0 K, for perfectly ordered crystals, without zero-point energy, spin–orbit coupling, a Hubbard U or long-range dispersion forces."}, "structure": {"cell": {"a": 6.377, "c": 11.821}, "sites": [["Li", "4a", 0, 0, 0], ["Ga", "4b", 0, 0, 0.5], ["Te", "8d", 0.2674, 0.25, 0.125]], "relaxed_in": "r²SCAN", "starting_structure": "a calculated one from the Materials Project", "before_relaxation": {"space_group": "I-42d", "cell": {"a": 6.357, "c": 11.859}, "sites": [["Li", "4a", 0, 0, 0], ["Ga", "4b", 0, 0, 0.5], ["Te", "8d", 0.2661, 0.25, 0.125]]}}, "values": {"volume_Å3_per_atom": 30.04, "density_g_per_cm3": 4.59, "formation_energy_eV_per_atom": -0.745, "cohesive_energy_eV_per_atom": 2.98, "band_gap_eV": 2.07, "least_direct_gap_eV": 2.19, "formation_energy_with_spin_orbit_eV_per_atom": -0.738, "band_gap_with_spin_orbit_eV": 1.83, "magnetic_order": "none"}, "notes_on_the_results": {"notes": ["Relaxed LiGaTe₂: space group I-42d, 8 atoms in the primitive cell, 30.04 Å³ per atom, 4.59 g/cm³", "Neighbours: Li has 4 Te at 2.76 Å [LiTe₄ tetrahedron, angles 107 to 115°]. Ga has 4 Te at 2.63 Å [GaTe₄ tetrahedron]. Te has 2 Ga at 2.63 Å and 2 Li at 2.76 Å.", "Formation energy: −0.745 eV per atom, from bcc Li (space group Im-3m), α-Ga (space group Cmce) and trigonal Te (space group P3_121).", "Magnetism: no moments survive from a start with parallel spins.", "Band gap (r²SCAN): 2.07 eV, indirect, from Γ to a point near k = (0, 0, 0.93). The least direct gap is 2.19 eV, at Γ. Here k is in the reciprocal axes of the conventional cell.", "Band gap in r²SCAN, with spin–orbit coupling: 1.83 eV, against 2.07 eV without it. With it the least direct gap is 1.95 eV.", "In r²SCAN the coupling raises the formation energy by 0.007 eV per atom, to −0.738."]}, "run_times": {"this_calculation": ["r²SCAN single point, 3 runs (8 atoms): from 5 s (3×3×3 k-mesh) to 12 s (36 k-points, spin-polarised) on 4 vCPUs, summing to 25 s.", "r²SCAN relaxation (8 atoms, 36 k-points, 5 steps): 14 s on 4 vCPUs (Intel Xeon Platinum 8488C).", "r²SCAN single point with band energies, 3 runs (8 atoms, 36 k-points): from 5 s (bands at 6 k-points) to 16 s (bands at 49 k-points) on 4 vCPUs, summing to 27 s.", "r²SCAN+SOC single point with band energies (8 atoms, 3×3×3 k-mesh, bands at 9 k-points): 23 s on 4 vCPUs (Intel Xeon 6975P-C).", "r²SCAN+SOC single point with band energies (8 atoms, 3×3×3 k-mesh, with a search for the band edges over many further k-points): 8 s on 16 vCPUs (AMD EPYC).", "Together these used 8.1 vCPU-minutes."]}}